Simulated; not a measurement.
{"formula": "LaIrAl", "space_group": "Pnma", "property": "Mössbauer parameters", "of": {"nucleus": "193Ir"}, "method": {"name": "r²SCAN", "program": "dft", "known_error": "These runs use's own PAW data, which differ from the ground state's."}, "notes": ["Spin–orbit coupling is left out, which can move the gradients at and beside Ir. In our tests it moved some heavy elements' by next to nothing, and Bi's in Bi₂Se₃ by over half."], "values": {"sites": {"Ir": {"isomer_shift_mm_per_s": 1.06, "quadrupole_splitting_mm_per_s": 3.06, "Vzz_1e21_V_per_m2": 19.8, "asymmetry": 0.06, "Vzz_axis": "at 22° to its shortest bond (to Al)"}}}, "structure": {"cell": {"a": 7.647, "b": 4.705, "c": 6.988}, "sites": [["La", "4c", 0.0382, 0.25, 0.175], ["Ir", "4c", 0.3513, 0.25, 0.9283], ["Al", "4c", 0.1782, 0.25, 0.6135]], "relaxed_in": "r²SCAN", "starting_structure": "a calculated one from the Open Quantum Materials Database"}, "ground_state": {"method": "r²SCAN", "program": "dft", "energy_above_hull_meV_per_atom": 15, "magnetic_order": "none"}, "notes_on_the_results": {"notes": ["The parameters are for atoms at rest. Velocities are for the γ ray of 73 keV. The splitting has the sign of eQVzz, for the ground level's tabulated quadrupole moment Q of +751 mb (Stone, IAEA, INDC(NDS)-0833, 2021).", "By Löwdin's projections in the DFT code, Ir's d orbitals hold 8.11 electrons, and dxy + dx²−y² − (dxz + dyz)/2 − dz² is +0.05, with z along the axis of Vzz. These counts move charge from anions to cations, so they compare only between sites with like neighbours, and to about 0.03 electron. A positive imbalance makes Vzz more positive, but uneven p orbitals, which aren't counted, often outweigh it.", "The isomer shift is against Ir metal, from the density at the nucleus by a straight line that is fitted to the measured shifts of 7 sites. So few sites make the known error itself unsure, and five of them are complex ions, which we calculated in salts of our own choice.", "The remaining notes are on the crystal's structure and ground state.", "The crystal lies 15 meV per atom above another structure of this formula, one built by analogy with a form of CeIrAl, in space group Pnma too but with its atoms arranged differently."]}, "run_times": {"this_property": ["r²SCAN single point with electric field gradients (12 atoms, 756 k-points): 52 s on 4 vCPUs (Intel Xeon).", "r²SCAN single point with electric field gradients on a coarser k-mesh as a check (12 atoms, 350 k-points): 75 s on 4 vCPUs (Intel Xeon).", "r²SCAN single point (12 atoms, 350 k-points): 11 s on 16 vCPUs (AMD EPYC).", "Together these used 11 vCPU-minutes."]}}